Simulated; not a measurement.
{"formula": "Co(SH)S", "space_group": "P2_1/m", "property": "spin–orbit splittings at the band edges", "method": {"name": "r²SCAN with spin–orbit coupling", "program": "dft", "known_error": "In our tests on 11 semiconductors with no atom heavier than tellurium, r²SCAN's split-off energies were typically 5% under the measured ones (in Carrier and Wei, arXiv:cond-mat/0403409), while its gaps are usually too narrow, and its spin splittings have had only one test against measurement (Sakano et al., arXiv:1205.3005)."}, "notes": ["The bands, and so the gap, were made self-consistent with spin–orbit coupling, with no atom moved.", "The crystal has an inversion, which with time reversal keeps every level twofold, so no band's spins are split.", "Coordinates of k are in the reciprocal axes of the conventional cell."], "caution": "The crystal's structure or ground state is in some doubt; see the notes after the results.", "structure": {"cell": {"a": 5.877, "b": 3.361, "c": 6.094, "beta": 107.16}, "sites": [["Co", "2e", 0.2421, 0.25, 0.0017], ["H", "2e", 0.731, 0.25, 0.4254], ["S", "2e", 0.6432, 0.25, 0.1871], ["S", "2e", 0.8601, 0.25, 0.8008]], "relaxed_in": "r²SCAN+rVV10", "starting_structure": "a calculated one from the Alexandria database"}, "values": {"r²SCAN_gap_without_the_coupling_eV": 1.07, "r²SCAN_gap_with_the_coupling_eV": 1.07, "valence_top_at": "near k = (0.5, 0.13, 0)", "conduction_bottom_at": "near k = (0.47, 0, −0.11)", "valence_spin_splitting_meV": 0, "valence_spin_splitting_coefficient_α_eV_Å": 0, "conduction_spin_splitting_meV": 0, "conduction_spin_splitting_coefficient_α_eV_Å": 0}, "ground_state": {"method": "r²SCAN+rVV10", "program": "dft", "energy_above_hull_meV_per_atom": 48, "magnetic_order": "none"}, "notes_on_the_results": {"notes": ["Without the coupling, neither edge is a threefold level that lies clear of the other bands, so no split-off energy is given.", "The remaining notes are on the crystal's structure and ground state.", "At its size, the gap in r²SCAN+rVV10 is typically 20 to 40% too narrow, by our tests, and can be under half the real one."]}, "run_times": {"this_property": ["r²SCAN single point, 2 runs (8 atoms): 7 s (80 k-points) and 17 s (336 k-points) on 4 vCPUs (Intel Xeon).", "r²SCAN single point with band energies, 3 runs (8 atoms, 80 k-points): from 6 s (bands at 40 k-points) to 17 s (bands at 164 k-points) on 4 vCPUs (Intel Xeon), summing to 35 s.", "r²SCAN+SOC single point with band energies (8 atoms, 80 k-points, with a search for the band edges over many further k-points): 8 s on 16 vCPUs (Intel Xeon).", "Together these used 6.1 vCPU-minutes."]}}